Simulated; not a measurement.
{"series": "SiHOCH3*, on the clean faces of conductors", "what_changes": "the face", "about": "These values are gathered from the members' own records, and the series may have further members that aren't given here. A pair of members is compared in the methods that have both. The methods disagree on it if two put it in opposite orders, each by more than any stated margin, and it's otherwise too close to tell if one is within that margin. Signs are counted likewise. A percentage is null where the mean size is within the margin. Agreement between methods doesn't show that they're right.", "quantities": [{"quantity": "the energy of CH4(g) + H2O(g) + SiH4(g) → SiHOCH3* + 3 H2(g), in eV", "methods_and_checks": ["Plane-wave PAW DFT. rev-vdW-DF2 made the structures and vibrations, from starts that learned potentials proposed, and r²SCAN+rVV10, optB88-vdW and RPBE are single points on those structures. optB88-vdW is close kin to rev-vdW-DF2, so their agreement shows little, and RPBE has no dispersion, so it binds large fragments too weakly. A star marks what is adsorbed. Each fragment is alone in its cell on a clean face, where a film that grows is crowded and rough. Energies are electronic, with no zero-point energy unless they say so. Against 9 binding energies of H, O and small molecules on Ru, Rh and Ir, derived from measurements, the mean absolute error was 0.33 eV (29% of the mean size) in rev-vdW-DF2, 0.49 (43%) in r²SCAN+rVV10, 0.33 (29%) in optB88-vdW and 0.29 (25%) in RPBE. In rev-vdW-DF2, all of them were too strong. RPBE's error is mostly that of NH₃ and two alkanes, which it binds too weakly or not at all. In rev-vdW-DF2, 7 differences between them of over 0.2 eV (0.61 on average) were 25% off, and 100% had the right sign. So rev-vdW-DF2 missed our pass mark (0.2 eV and 25%, with differences under 50% off and 85% right in sign). Trends between faces are barely tested. No measured case had a halogen, a precursor or a large ligand, or was on Mo or a compound."], "members": [{"member": "HfSi(210)", "rev-vdW-DF2": -0.7, "r²SCAN+rVV10": -0.61, "optB88-vdW": -0.73, "RPBE": 0.36}, {"member": "NbSi₂(10-12)", "note": "It moves an atom of the slab by 1.12 Å, so it doesn't simply lie on the face as that was cut.", "rev-vdW-DF2": -0.62, "r²SCAN+rVV10": -0.52, "optB88-vdW": -0.6, "RPBE": 0.36}, {"member": "TaSi₂(10-12)", "note": "It moves an atom of the slab by 1.13 Å, so it doesn't simply lie on the face as that was cut.", "rev-vdW-DF2": -0.59, "r²SCAN+rVV10": -0.54, "optB88-vdW": -0.58, "RPBE": 0.39}, {"member": "ZrSi₂(021)", "rev-vdW-DF2": -0.47, "r²SCAN+rVV10": -0.47, "optB88-vdW": -0.47, "RPBE": 0.62}], "agreement": {"margin": 0.05, "all methods but RPBE": {"on_each_member's_sign": {"agree": 4, "disagree": 0}, "on_each_pair's_order": {"agree": 4, "disagree": 0, "too_close_to_tell": 2}}, "all methods": {"on_each_member's_sign": {"agree": 0, "disagree": 4}, "on_each_pair's_order": {"agree": 2, "disagree": 0, "too_close_to_tell": 4}}, "r²SCAN+rVV10 against rev-vdW-DF2": {"on_each_member's_sign": {"agree": 4, "disagree": 0}, "on_each_pair's_order": {"agree": 4, "disagree": 0, "too_close_to_tell": 2}, "mean_difference": 0.06, "mean_absolute_difference_as_percent_of_the_mean_size": 10.1, "mean_absolute_difference_in_changes_between_members_as_percent_of_their_mean_size": 47.2}, "optB88-vdW against rev-vdW-DF2": {"on_each_member's_sign": {"agree": 4, "disagree": 0}, "on_each_pair's_order": {"agree": 5, "disagree": 0, "too_close_to_tell": 1}, "mean_difference": 0.0, "mean_absolute_difference_as_percent_of_the_mean_size": 2.5, "mean_absolute_difference_in_changes_between_members_as_percent_of_their_mean_size": 22.2}, "RPBE against rev-vdW-DF2": {"on_each_member's_sign": {"agree": 0, "disagree": 4}, "on_each_pair's_order": {"agree": 3, "disagree": 0, "too_close_to_tell": 3}, "mean_difference": 1.03, "mean_absolute_difference_as_percent_of_the_mean_size": 172.7, "mean_absolute_difference_in_changes_between_members_as_percent_of_their_mean_size": 56.9}}}]}